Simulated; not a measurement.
{"formula": "Y2MgS4", "space_group": "Cmc2_1", "property": "spin–orbit splittings at the band edges", "method": {"name": "r²SCAN with spin–orbit coupling", "program": "dft", "known_error": "In our tests on 11 semiconductors with no atom heavier than tellurium, r²SCAN's split-off energies were typically 5% under the measured ones (in Carrier and Wei, arXiv:cond-mat/0403409), while its gaps are usually too narrow, and its spin splittings have had only one test against measurement (Sakano et al., arXiv:1205.3005)."}, "notes": ["The bands, and so the gap, were made self-consistent with spin–orbit coupling, with no atom moved.", "Coordinates of k are in the reciprocal axes of the conventional cell.", "The remaining notes are on the crystal's structure and ground state.", "The gap in r²SCAN is typically 20 to 30% too narrow, by our tests."], "caution": "The crystal's structure or ground state is in some doubt; see the notes after the results.", "values": {"r²SCAN_gap_without_the_coupling_eV": 1.72, "r²SCAN_gap_with_the_coupling_eV": 1.71, "valence_top_at": "near k = (0.08, 0, 0)", "conduction_bottom_at": "zone-boundary point k = (0, 1, 0)", "valence_spin_splitting_meV": 6, "conduction_spin_splitting_meV": 0, "conduction_spin_splitting_coefficient_α_eV_Å": "under 0.05"}, "measured": ["Measured on MgY2S4 (monoclinic): band gap 2.38 eV.", "Measured on MgY2S4 (phase not stated): band gap 2.38 eV (monoclinic)."], "structure": {"cell": {"a": 3.784, "b": 12.481, "c": 12.851}, "sites": [["Y", "4a", 0, 0.1184, 0], ["Y", "4a", 0, 0.3612, 0.2028], ["Mg", "4a", 0, 0.3751, 0.8394], ["S", "4a", 0, 0.013, 0.7903], ["S", "4a", 0, 0.2604, 0.3896], ["S", "4a", 0, 0.2901, 0.6504], ["S", "4a", 0, 0.4633, 0.0177]], "relaxed_in": "r²SCAN", "starting_structure": "a calculated one from the Materials Project"}, "ground_state": {"method": "r²SCAN", "program": "dft", "energy_above_hull_meV_per_atom": 20, "magnetic_order": "none"}, "notes_on_the_results": {"notes": ["Without the coupling, neither edge is a threefold level that lies clear of the other bands, so no split-off energy is given.", "Spins at the valence edge: the band's two branches lie 5.7 meV apart. The edge lies 0.138 Å⁻¹ from Γ, where time reversal makes them meet, and 13 meV higher than the band there. That is more than the splitting, so the edge has been moved by something else, and no linear coefficient describes it. Close to Γ the band's branches part by 2αk, with α of 0.05 eV Å along [1 0 0], under 0.05 along [0 1 0], and next to nothing at right angles to both, which doesn't count as the edge's.", "Spins at the conduction edge: the band's two branches lie within 1 meV of each other. Near the zone-boundary point k = (0, 1, 0) they have no splitting that is linear in k, or one with a coefficient under 0.05 eV Å. The fit gives about 0.012, which is too small to be resolved here.", "The remaining notes are on the crystal's structure and ground state.", "Another structure of this formula, one from the Materials Project in space group Fd-3m, lies 9 meV per atom below the crystal."]}, "run_times": {"this_property": ["r²SCAN+SOC single point with band energies (14 atoms, 40 k-points, with a search for the band edges over many further k-points): 39 s on 16 vCPUs (AMD EPYC)."]}}